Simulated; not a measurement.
{"formula": "V5Zn", "space_group": "C2/m", "property": "orbital make-up of the electronic states", "method": {"name": "r²SCAN, with Löwdin's projections of the states", "program": "our DFT code", "known_error": "In our tests on 61 crystals, our DFT code and VASP agreed within 0.05 eV on a centre and 1 point on a share nine times in ten, but another choice of orbitals often changes a share by 10 to 60% of itself, and typically moves a centre by 0.1 eV, or by 0.3 for an early metal's d and 0.7 for a metal's p."}, "notes": ["Our DFT code projects the states on free atoms' orbitals, made orthogonal by Löwdin's method, and our own script averages over energy, so counts and shares are approximate.", "A shell's centre is the mean energy of the middle 80% of its filled states, over all its element's atoms, and its marks are the means around their 10% and 90% points. Its count includes its share of the bonds, so a formally empty shell has one too.", "In our tests against measurement (in arXiv:1505.05245 and arXiv:2007.11150), r²SCAN put the d states of Zn and Cd 1.6 to 3.2 eV too high.", "Energies are from the Fermi level, and states are counted down to −17 eV. A shell may have gaps between its marks, so its centre is a mean and needn't be a level. Weight in a distant band can pull a mark far out, and the centre too.", "Densities of states are of both spins, and are converged to about 5%, except beside narrow peaks and in dips. Those at the Fermi level are averaged over about 0.1 eV, so beside a steep edge they take in its tail.", "The rest of the states lies in shells that aren't named, such as most elements' outer s, or in no orbital, as between the atoms. Most metals' empty p shells aren't projected on, so their neighbours' counts and shares take in part of that weight."], "caution": "The crystal's structure or ground state is in some doubt; see the notes after the results.", "structure": {"cell": {"a": 9.286, "b": 3.151, "c": 5.73, "beta": 107.19}, "sites": [["V", "2a", 0, 0, 0], ["V", "4i", 0.329, 0, 0.6742], ["V", "4i", 0.3353, 0, 0.1613], ["Zn", "2c", 0, 0, 0.5]], "relaxed_in": "r²SCAN", "starting_structure": "a calculated one from the Alexandria database"}, "values": {"filled_shells": {"V 3d": {"electrons_per_atom": 4.0, "centre_eV": -1.49, "lower_mark_eV": -3.1, "upper_mark_eV": -0.4}, "Zn 3d": {"electrons_per_atom": 9.9, "centre_eV": -7.29, "lower_mark_eV": -7.4, "upper_mark_eV": -7.2}}, "states_at_the_fermi_level_per_eV_per_atom": 0.87, "mean_states_per_eV_per_atom_in_ranges_from_the_fermi_level": {"−1.5 to 0 eV": 1.43, "−0.3 to 0 eV": 1.07, "0 to 0.3 eV": 0.96, "0 to 1.5 eV": 0.94}, "shares_at_the_fermi_level_percent": {"V 3d": 86, "the rest": 14}, "states_at_the_fermi_level_per_eV_per_atom_of_its_element": {"V 3d": 0.89, "Zn 3d": 0.026}}, "ground_state": {"method": "r²SCAN", "program": "our DFT code", "energy_above_hull_meV_per_atom": 40, "magnetic_order": "none"}, "notes_on_the_results": {"notes": ["Within 1.5 eV of the Fermi level the density of states, per eV and atom and averaged over about 0.1 eV, is highest (1.82) at −0.95 eV. It stays above half of that from −1.68 to −0.03 eV, which reaches beyond those 1.5 eV. Within 1.5 eV of the Fermi level it is lowest (0.62) at +1.40 eV.", "The remaining notes are on the crystal's structure and ground state.", "Another structure of this formula, one built by analogy with a form of Ba₅Zn, in space group Cmmm, lies 31 meV per atom below the crystal."]}, "run_times": {"this_property": ["Our DFT code, r²SCAN single point with density of states (6 atoms, 1,008 k-points, 5,808-point k-mesh for the density of states): 27 s on 16 vCPUs (Intel Xeon)."]}}